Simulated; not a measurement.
{"formula": "Mg4Rh3Cu", "space_group": "I4/mmm", "property": "surface energy and work function", "of": {"face": "(0 0 1)", "terminations": ["2 Mg, with 2 Rh at 1.51 Å beneath it as cut", "RhCu, with 2 Mg at 1.57 Å beneath it as cut"]}, "method": {"name": "r²SCAN on a slab", "program": "dft", "known_error": "In our r²SCAN tests, work functions were 0.2 eV too low on average and up to 0.7 (37 faces of 16 crystals), and five elements' mean surface energies within 21% of measurement; compounds' are untested."}, "notes": ["The surface stress is rough: in our test on one face of a metal, it went from 0.8 to 1.9 N/m with the mesh and the thickness.", "The slab's two sides differ, so its energy and stress are their means, and any pair of numbers is in the order of the terminations.", "The slab is bare and stoichiometric. A learned potential (PET-OMat) chose its cut and starting positions, from which r²SCAN relaxed it, with its middle held. A reconstruction may have been missed, and no other thickness was tried."], "values": {"mean_surface_energy_J_per_m2": 1.61, "work_function_eV": [3.02, 4.06], "mean_tensile_surface_stress_averaged_over_directions_N_per_m": 0.7, "outer_atoms_move_out_from_slab_middle_A": [{"Mg": -0.04}, {"Cu": -0.14, "Rh": -0.15}]}, "structure": {"cell": {"a": 4.377, "c": 12.322}, "sites": [["Mg", "8g", 0, 0.5, 0.1276], ["Rh", "2a", 0, 0, 0], ["Rh", "4e", 0, 0, 0.2508], ["Cu", "2b", 0, 0, 0.5]], "relaxed_in": "r²SCAN", "starting_structure": "a calculated one from the Alexandria database", "slab": {"atoms": 24, "thickness_A": 18.5, "surface_cell": {"a": 4.38, "b": 4.38, "gamma": 90.0}}}, "ground_state": {"method": "r²SCAN", "program": "dft", "energy_above_hull_meV_per_atom": 2, "magnetic_order": "none"}, "notes_on_the_results": {"notes": ["The cut breaks 20.9 Mg–Cu (2.70 Å), 20.9 Mg–Rh (2.70 Å), 10.4 Mg–Mg (3.14 Å), 5.2 Rh–Cu (3.07 Å) and 5.2 Rh–Rh (3.09 Å) bonds per nm², for the two new faces together."]}, "run_times": {"this_property": ["The learned potential PET-OMat, first guess at the structure, which DFT may not use (8 atoms): 7 s on 4 vCPUs (AMD EPYC).", "The learned potential PET-OMat, screening and relaxations of candidate slabs, 4 runs (at most 112 atoms): from 31 s (1 face) to 2.6 min (14 faces) on 16 vCPUs, summing to 4.3 min.", "r²SCAN relaxation in a fixed cell, 4 runs (cell with vacuum, 4 steps): from 31 s (24 atoms, 81 k-points) to 1.8 min (48 atoms, 30 k-points) on 16 vCPUs (Intel Xeon), summing to 4.0 min.", "r²SCAN single point, 5 runs: from 51 s (24 atoms, 169 k-points, cell with vacuum) to 2.4 min (48 atoms, 56 k-points, cell with vacuum) on 16 vCPUs (Intel Xeon), summing to 7.7 min.", "r²SCAN single point, 3 runs (8 atoms): from 66 s (1,859 k-points) to 2.0 min (1,664 k-points) on 4 vCPUs (Intel Xeon), summing to 4.4 min.", "Together these used 4.6 vCPU-hours.", "These runs were for 4 cuts of its faces together."]}}